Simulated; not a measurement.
{"what": "The passage of one Hf atom through monolayer 1H-MoS₂ with three empty S columns about one ring.", "series": ["Metals through monolayer 1H-MoS₂ with three empty S columns about one ring (the metal changes)", "Hf through openings in monolayer 1H-MoS₂ (the opening changes)"], "method": "Plane-wave PAW DFT in our DFT code, with a smooth cutoff about 450 eV, Gaussian smearing of 0.01 eV, a dipole correction and a search for lower electronic states at each minimum and top. Structures, and every value that names no other method, are from r²SCAN+rVV10 on Γ alone, at its own lattice constant. The values of HSE06+rVV10, rev-vdW-DF2, RPBE are single points at those structures, and not their own minima or saddles. HSE06's rVV10 has our DFT code's own fitted damping. RPBE has no dispersion. Each value under energies includes the change that r²SCAN+rVV10 gave on a Γ-centred 3×3 k-mesh. The periodic cell is neutral, with one guest, and the sheet free-standing, with no substrate, metal film or field. Energies are static, with no zero-point or thermal terms, and with collinear spin and no spin–orbit coupling.", "search": "The learned potential PET-MAD-S 1.6 proposed the structures: it dropped the atom on up to ten spots of each face (or of one, where they're alike) and put it at 16 random places in the sheet, all within 2.4 Å of the defect's middle, and relaxed 5 ways through, of which 2 had their minima relaxed in DFT. The minima and tops given here were then relaxed in r²SCAN+rVV10, with every atom free and the cell fixed, the tops by a climbing elastic band. The atom was also dropped into the widest channel in r²SCAN+rVV10 itself. The path is the lowest over all those hops, which may be joined through copies by symmetry. Hops that looked far lower than the highest weren't climbed. No path was tried on which the atom stays behind in place of one of the sheet's, so a lower route may exist.", "lab_check": "The barriers are unchecked, as we found no measured one for a metal's passage through a known opening. Against related measurements, mostly on supported sheets or bulk crystals, r²SCAN+rVV10 missed two of our marks. Taking a top under the free atom's energy plus 0.3 eV as passable, it gave 4 of 5 reported outcomes (3 of them inferred with DFT's help), but not the only one that was blocked, Au at bilayer silica. For K on graphene it gave a binding 46% (0.46 eV) stronger, and a height just over 7% lower, than those on graphite, against marks of 25% and 7%. It met our marks on 6 bond lengths in graphene's holes (1.2% off on average; 4 are EXAFS fits of N-doped carbon powders) and on adatoms' sites and magnetism (5 of 6 right, but not Co's site).", "known_errors": "The search can miss a lower path or minimum. A second one, with other random starts and twice the effort, moved 5 of 58 random cases' barriers by over 0.1 eV: one down by 0.4 eV (53%), and four up by 8 to 14%. Another learned potential led DFT to a barrier over 0.1 eV lower in 2 of 27 (by 4 to 5%), and to such a deeper minimum in 1 of 28 (by 7% of its binding). Cells about twice as large moved 10 barriers by 0.05 eV on average (1.5% of their mean, but 45% of the smallest), and their binding energies by up to 7%, though the cases that depend most on the k-mesh weren't among them. In 4 cases VASP, on the same structures, differed by up to 0.02 eV in the barrier (at most 8%) and up to 0.13 eV in the binding energy (29% of that one).", "definitions": "A minimum counts if the guest has pulled none of the sheet's atoms from its place and lies within 3.2 Å of the defect's axis, or else only where no other was found. A landing is the lowest such one that an atom dropped from that side relaxed into, which can lie within the sheet, or at which the proposed paths stopped at over 2.1 Å from the middle on that side, if the way from there has the same top. A barrier is the path's top over that landing, so it leaves out the energy to get away again afterwards. The binding energy is the free atom's and the empty sheet's, less that of the deepest minimum that counts, which needn't lie on the path. A height is over the sheet's middle plane, as that lies about the atom. The solid metal is hcp Hf.", "empty_sheet": {"cell": "Mo27S48", "unstrained_lattice_constant_A": 3.172, "faces_are_alike": true, "widest_straight_channel_radius_to_the_nuclei_A": 1.84, "cell_moment_muB": {"r²SCAN+rVV10": 2.0, "HSE06+rVV10": 2.0, "rev-vdW-DF2": 0.0, "RPBE": 2.0}, "highest_filled_and_lowest_empty_level_from_the_upper_vacuum_eV": {"r²SCAN+rVV10": [-5.76, -5.4], "HSE06+rVV10": [-6.04, -5.14]}, "about": "This is the lowest form that was found from starts near the plain cut. One whose atoms have hopped to other sites could be lower.", "largest_move_as_the_opening_relaxed_A": 0.34}, "free_atom_moment_muB": {"r²SCAN+rVV10": 2.0, "HSE06+rVV10": 2.0, "rev-vdW-DF2": 2.0, "RPBE": 2.0}, "outcome": "In r²SCAN+rVV10 the cell's moment is 0 μB at the upper landing and 2 at the top, so the barrier assumes that the spin changes freely on the way. In r²SCAN+rVV10 the opening holds the atom 4.9 eV more tightly than the perfect sheet does, so getting away costs more than passing.", "energies": {"barrier_from_above_eV": {"r²SCAN+rVV10": 2.62, "HSE06+rVV10": 2.43, "rev-vdW-DF2": 2.62, "RPBE": 2.95}, "binding_energy_eV": {"r²SCAN+rVV10": 7.72, "HSE06+rVV10": 7.79, "rev-vdW-DF2": 7.66, "RPBE": 6.75}, "top_over_the_free_atom_eV": {"r²SCAN+rVV10": -5.1, "HSE06+rVV10": -5.36, "rev-vdW-DF2": -5.03, "RPBE": -3.79}, "deepest_minimum_over_the_solid_metal_eV": {"r²SCAN+rVV10": -1.03}, "top_over_the_solid_metal_eV": {"r²SCAN+rVV10": 1.59}, "deepest_minimum_over_an_adatom_on_the_perfect_sheet_eV": {"r²SCAN+rVV10": -4.92, "HSE06+rVV10": -5.16, "rev-vdW-DF2": -5.04, "RPBE": -4.81}, "top_over_an_adatom_on_the_perfect_sheet_eV": {"r²SCAN+rVV10": -2.3, "HSE06+rVV10": -2.72, "rev-vdW-DF2": -2.42, "RPBE": -1.86}}, "agreement": {"barrier_from_above": "The 4 functionals span 0.52 eV (20% of r²SCAN+rVV10's value), and agree on the sign.", "binding_energy": "The 4 functionals span 1.04 eV (13% of r²SCAN+rVV10's value), and agree on the sign.", "top_over_the_free_atom": "The 4 functionals span 1.57 eV (31% of r²SCAN+rVV10's value), and agree on the sign."}, "rates": {"about": "log₁₀ of the passages a second of an atom at the upper landing, by Arrhenius's law with an assumed, and not calculated, attempt frequency of 10¹³ per second. It leaves out getting away on the far side, and the atom's leaving by easier ways.", "at_100_C": {"r²SCAN+rVV10": -22.4, "HSE06+rVV10": -19.8, "rev-vdW-DF2": -22.4, "RPBE": -26.8, "spread_in_decades": 7.0}, "at_400_C": {"r²SCAN+rVV10": -6.6, "HSE06+rVV10": -5.2, "rev-vdW-DF2": -6.6, "RPBE": -9.1, "spread_in_decades": 3.9}}, "landing_from_above": {"height_A": 1.72, "nearest_neighbours_A": {"Mo": [2.6, 2.76, 2.76], "S": [2.78, 2.79, 2.94, 2.94]}, "guest_hirshfeld_moment_muB": 0.0, "guest_bader_charge_e": 1.34, "sheet_bonds_opened": ["Mo–Mo from 2.84 to 3.64 Å"], "largest_move_of_a_sheet_atom_A": 0.56, "cell_moment_muB": {"r²SCAN+rVV10": 0.0, "HSE06+rVV10": 0.0, "rev-vdW-DF2": 0.0, "RPBE": 0.0}, "highest_filled_and_lowest_empty_level_from_the_upper_vacuum_eV": {"r²SCAN+rVV10": [-5.41, -4.9], "HSE06+rVV10": [-5.68, -4.78]}}, "top_of_the_path": {"height_A": -0.0, "nearest_neighbours_A": {"Mo": [2.31, 2.45, 2.75, 3.05], "S": [2.69, 2.69]}, "guest_hirshfeld_moment_muB": 0.18, "guest_bader_charge_e": 1.17, "sheet_bonds_opened": ["Mo–Mo from 2.84 to 3.57 Å", "Mo–Mo from 2.81 to 3.62 Å", "Mo–Mo from 2.84 to 4.18 Å"], "largest_move_of_a_sheet_atom_A": 1.11, "cell_moment_muB": {"r²SCAN+rVV10": 2.0, "HSE06+rVV10": 2.0, "rev-vdW-DF2": 2.0, "RPBE": 2.0}, "highest_filled_and_lowest_empty_level_from_the_upper_vacuum_eV": {"r²SCAN+rVV10": [-5.73, -5.37], "HSE06+rVV10": [-6.05, -5.31]}, "energy_of_bending_the_sheet_alone_eV": 2.39}, "path": {"about": "From above to below, in r²SCAN+rVV10, without the finer mesh. Energies count from the landing from above, and the images' include the smearing's entropy.", "steps": [{"minimum_eV": 0.0, "height_A": 1.72, "nearest_neighbours_A": {"Mo": [2.6, 2.76, 2.76], "S": [2.78, 2.79, 2.94, 2.94]}}, {"hop": "climbed", "top_eV": 2.56, "images_height_A": [1.72, 1.56, 1.15, 0.49, -0.0, -0.71, -1.38, -1.72], "images_eV": [0.0, 0.27, 1.27, 2.49, 2.56, 2.21, 0.65, 0.0], "images_cell_moment_muB": [0.0, 0.0, 2.0, 2.0, 2.0, 0.0, 0.0, 0.0]}, {"minimum_eV": 0.0, "height_A": -1.72, "nearest_neighbours_A": {"Mo": [2.6, 2.76, 2.76], "S": [2.78, 2.79, 2.94, 2.94]}}], "crosses_this_far_from_the_axis_A": 1.9}, "structures": {"about": "Cartesian positions in Å, from r²SCAN+rVV10, of the guest and of 24 of the sheet's atoms about its way.", "cell": [[14.276, 8.242, 0.0], [-14.276, 8.242, 0.0], [0.0, 0.0, 17.0]], "empty": ["Mo 3.05 1.74 0.00", "S -3.13 3.54 1.55", "S -3.13 3.54 -1.55", "Mo 0.00 1.65 0.00", "Mo -1.56 4.42 0.00", "S 0.00 3.32 1.59", "S 0.00 3.32 -1.59", "Mo 1.56 4.42 0.00", "S 3.13 3.54 1.55", "S 3.13 3.54 -1.55", "Mo -3.07 -3.56 0.00", "S -1.51 -4.49 1.54", "S -1.51 -4.49 -1.54", "Mo 0.00 -3.51 0.00", "Mo -1.57 -0.68 0.00", "Mo 1.57 -0.68 0.00", "S 2.95 -1.66 1.58", "S 2.95 -1.66 -1.58", "Mo -4.66 -0.88 0.00", "S -2.95 -1.66 1.58", "S -2.95 -1.66 -1.58", "S -4.67 0.93 1.55", "S -4.67 0.93 -1.55", "Mo -3.05 1.74 0.00"], "landing_from_above": ["Hf -1.73 0.99 1.64", "Mo 3.05 1.75 0.01", "S -3.15 3.56 1.48", "S -3.15 3.74 -1.69", "Mo 0.34 1.57 -0.10", "Mo -1.56 4.42 -0.04", "S -0.02 3.20 1.59", "S 0.05 3.38 -1.60", "Mo 1.54 4.45 0.03", "S 3.13 3.55 1.57", "S 3.14 3.58 -1.51", "Mo -3.08 -3.56 0.03", "S -1.51 -4.49 1.57", "S -1.53 -4.50 -1.51", "Mo 0.01 -3.52 0.01", "Mo -1.19 -1.08 -0.11", "Mo 1.44 -0.83 0.01", "S 2.91 -1.68 1.61", "S 2.88 -1.66 -1.59", "Mo -4.60 -0.86 -0.04", "S -2.78 -1.58 1.59", "S -2.91 -1.73 -1.60", "S -4.66 0.95 1.48", "S -4.82 0.86 -1.69", "Mo -3.28 1.90 -0.24"], "top_of_the_path": ["Hf -1.34 1.41 0.00", "Mo 3.33 1.90 0.00", "S -3.28 3.79 1.62", "S -3.28 3.79 -1.62", "Mo 1.10 1.49 0.00", "Mo -1.65 4.45 0.00", "S -0.01 3.17 1.54", "S -0.01 3.17 -1.54", "Mo 1.57 4.44 0.00", "S 3.20 3.68 1.58", "S 3.20 3.68 -1.58", "Mo -3.10 -3.63 0.00", "S -1.54 -4.56 1.56", "S -1.54 -4.56 -1.56", "Mo -0.01 -3.62 0.00", "Mo -1.17 -1.33 0.00", "Mo 1.37 -1.09 0.00", "S 2.94 -1.72 1.59", "S 2.94 -1.72 -1.59", "Mo -4.59 -0.80 0.00", "S -2.87 -1.73 1.58", "S -2.87 -1.73 -1.58", "S -4.85 0.93 1.62", "S -4.85 0.93 -1.61", "Mo -3.55 2.10 0.00"]}, "run_times": ["relaxation with r²SCAN+rVV10 in our DFT code (3 atoms): 6 s on 8 vCPUs (AMD EPYC).", "starting structures, relaxed by the learned potential PET-MAD-S 1.6 (75 atoms): 55 s on 4 vCPUs (AMD EPYC).", "r²SCAN+rVV10 relaxations in our DFT code, with searches for lower electronic states, 24 runs (75 to 76 atoms): 356 to 1,429 s each on 16 vCPUs (AMD EPYC, Intel Xeon).", "a search for resting places and paths, by the learned potential PET-MAD-S 1.6 (76 atoms): 803 s on 8 vCPUs (AMD EPYC).", "r²SCAN+rVV10 climbing elastic band in our DFT code, with a search for lower electronic states at its top, 2 runs (76 atoms): 1,772 to 3,148 s each on 16 vCPUs (AMD EPYC).", "single points in our DFT code, with searches for lower electronic states, by r²SCAN+rVV10, rev-vdW-DF2, RPBE, 4 runs (1 to 76 atoms): 75 to 930 s each on 16 vCPUs (AMD EPYC).", "HSE06+rVV10 single point in our DFT code, started from r²SCAN+rVV10's, with searches for lower electronic states, 2 runs (76 atoms): 77 to 78 s each on one H100.", "single points in our DFT code, with searches for lower electronic states, by r²SCAN+rVV10 (75 atoms): 457 s on 16 vCPUs (Intel Xeon).", "HSE06+rVV10 single point in our DFT code, started from r²SCAN+rVV10's, with searches for lower electronic states, 2 runs (1 to 75 atoms): 18 to 61 s each on one H200.", "r²SCAN+rVV10 relaxation of the solid metal in our DFT code (2 atoms): 29 s on 8 vCPUs (AMD EPYC)."]}